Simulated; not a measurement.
{"formula": "Ba13Nb14O42", "space_group": "P-1", "property": "orbital make-up of the electronic states", "method": {"name": "r²SCAN, with Löwdin's projections of the states", "program": "our DFT code", "known_error": "In our tests on 61 crystals, our DFT code and VASP agreed within 0.05 eV on a centre and 1 point on a share nine times in ten, but another choice of orbitals often changes a share by 10 to 60% of itself, and typically moves a centre by 0.1 eV, or by 0.3 for an early metal's d and 0.7 for a metal's p."}, "notes": ["Our DFT code projects the states on free atoms' orbitals, made orthogonal by Löwdin's method, and our own script averages over energy, so counts and shares are approximate.", "A shell's centre is the mean energy of the middle 80% of its filled states, over all its element's atoms, and its marks are the means around their 10% and 90% points. Its count includes its share of the bonds, so a formally empty shell has one too.", "What a shell has below the lowest energy that is counted, as in the 2s bands of N, O and F, is left out, so its count can be short.", "Energies are from the Fermi level, and states are counted down to −12 eV, or −17 for Ba 5p. A shell may have gaps between its marks, so its centre is a mean and needn't be a level. Weight in a distant band can pull a mark far out, and the centre too.", "Densities of states are of both spins, and are converged to about 5%, except beside narrow peaks and in dips. Those at the Fermi level are averaged over about 0.1 eV, so beside a steep edge they take in its tail.", "The rest of the states lies in shells that aren't named, such as most elements' outer s, or in no orbital, as between the atoms. Most metals' empty p shells aren't projected on, so their neighbours' counts and shares take in part of that weight.", "The empty d shell of Ba is projected on for the shares, and not for the counts.", "The d shell of Ba is wide enough to take in part of the neighbours' states, so its weight at the Fermi level can be too high.", "These states are calculated without spin–orbit coupling, which would split Ba 5p."], "values": {"filled_shells": {"Ba 5p": {"electrons_per_atom": 5.9, "centre_eV": -13.79, "lower_mark_eV": -14.1, "upper_mark_eV": -12.1}, "Nb 4d": {"electrons_per_atom": 2.9, "centre_eV": -5.25, "lower_mark_eV": -7.9, "upper_mark_eV": -0.3}, "O 2p": {"electrons_per_atom": 5.0, "centre_eV": -5.55, "lower_mark_eV": -7.4, "upper_mark_eV": -4.2}}, "states_at_the_fermi_level_per_eV_per_atom": 0.24, "mean_states_per_eV_per_atom_in_ranges_from_the_fermi_level": {"−1.5 to 0 eV": 0.12, "−0.3 to 0 eV": 0.22, "0 to 0.3 eV": 0.25, "0 to 1.5 eV": 0.44}, "shares_at_the_fermi_level_percent": {"Nb 4d": 82, "O 2p": 13, "Ba 5d": 3, "the rest": 2}, "states_at_the_fermi_level_per_eV_per_atom_of_its_element": {"Ba 5d": 0.042, "Nb 4d": 0.95, "O 2p": 0.05}}, "structure": {"cell": {"a": 9.135, "b": 10.01, "c": 11.557, "alpha": 73.25, "beta": 71.56, "gamma": 89.99}, "sites": [["Ba", "1a", 0, 0, 0], ["Ba", "2i", 0.1408, 0.2816, 0.1482], ["Ba", "2i", 0.1416, 0.2826, 0.6403], ["Ba", "2i", 0.2849, 0.5713, 0.2863], ["Ba", "2i", 0.2863, 0.572, 0.785], ["Ba", "2i", 0.4233, 0.8592, 0.4297], ["Ba", "2i", 0.4277, 0.8578, 0.9283], ["Nb", "1e", 0.5, 0.5, 0], ["Nb", "1h", 0.5, 0.5, 0.5], ["Nb", "2i", 0.0703, 0.6468, 0.5705], ["Nb", "2i", 0.071, 0.6429, 0.0718], ["Nb", "2i", 0.211, 0.9295, 0.2184], ["Nb", "2i", 0.2122, 0.9294, 0.7111], ["Nb", "2i", 0.3533, 0.2114, 0.359], ["Nb", "2i", 0.3572, 0.2134, 0.8572], ["O", "1c", 0, 0.5, 0], ["O", "1g", 0, 0.5, 0.5], ["O", "2i", 0.0001, 0.4999, 0.2499], ["O", "2i", 0.0004, 1.0001, 0.7533], ["O", "2i", 0.1425, 0.7857, 0.1432], ["O", "2i", 0.143, 0.2853, 0.8928], ["O", "2i", 0.1426, 0.7855, 0.8928], ["O", "2i", 0.1454, 0.29, 0.3913], ["O", "2i", 0.1446, 0.7825, 0.3913], ["O", "2i", 0.1452, 0.7822, 0.6449], ["O", "2i", 0.2854, 0.0715, 0.036], ["O", "2i", 0.2858, 0.0714, 0.7857], ["O", "2i", 0.2857, 0.5713, 0.0358], ["O", "2i", 0.2858, 0.5712, 0.5356], ["O", "2i", 0.2899, 0.0723, 0.2827], ["O", "2i", 0.2904, 0.0723, 0.5361], ["O", "2i", 0.4286, 0.3569, 0.1784], ["O", "2i", 0.4289, 0.3572, 0.4286], ["O", "2i", 0.4285, 0.3569, 0.9286], ["O", "2i", 0.4286, 0.357, 0.6787], ["O", "2i", 0.4285, 0.857, 0.6786], ["O", "2i", 0.4285, 0.8575, 0.1786]], "relaxed_in": "r²SCAN", "starting_structure": "a calculated one from the Materials Project"}, "ground_state": {"method": "r²SCAN", "program": "our DFT code", "energy_above_hull_meV_per_atom": 0, "magnetic_order": "none"}, "notes_on_the_results": {"notes": ["Within 1.5 eV of the Fermi level the density of states, per eV and atom and averaged over about 0.1 eV, is highest (0.88) at +1.45 eV. Unaveraged, it is under 0.002, as in a gap or a very light band, from about −3.67 to −1.02 eV."]}, "run_times": {"this_property": ["Our DFT code, r²SCAN single point with density of states, 2 runs (69 atoms, 4×4×4 k-mesh, 392-point k-mesh for the density of states): 18 to 20 min each on 16 vCPUs (AMD EPYC).", "Of these, the runs added for the analysis of the shells (methods run: r²SCAN) used 5.2 vCPU-hours.", "Of these, the runs added for the analysis of the Fermi level (methods run: r²SCAN) used 4.8 vCPU-hours.", "A calculation may also rest on runs that weren't added for it."]}}